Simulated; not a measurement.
{"formula": "ZrTiTe", "space_group": "Pnma", "property": "band gap", "method": {"name": "HSE06, without phonons or spin–orbit coupling, but for the values that name the coupling", "program": "dft", "known_error": "In our tests HSE06 closed several narrow gaps, of up to 0.3 eV, and an optical one of 0.75 eV. A zero can also be false where the real crystal has a lower symmetry."}, "notes": ["The calculation keeps the crystal's symmetry, so it could miss a gap that needs orbitals or charges to order, or atoms to pair."], "values": {"band_gap_eV": 0.0, "band_gap_with_spin_orbit_eV": 0.0}, "structure": {"cell": {"a": 7.211, "b": 3.835, "c": 8.796}, "sites": [["Zr", "4c", 0.0515, 0.25, 0.169], ["Ti", "4c", 0.132, 0.25, 0.5629], ["Te", "4c", 0.2525, 0.25, 0.8637]], "relaxed_in": "r²SCAN", "starting_structure": "a guess, made by putting other elements into another crystal's structure, and relaxing or resizing it with learned potentials"}, "ground_state": {"method": "r²SCAN", "program": "dft", "energy_above_hull_meV_per_atom": 0, "band_gap_eV": 0.0, "band_gap_with_spin_orbit_eV": 0.0, "magnetic_order": "none"}, "notes_on_the_results": {"notes": ["When HSE06 is made self-consistent with spin–orbit coupling, there is still no gap."]}, "run_times": {"this_property": ["HSE06 single point with band energies (12 atoms, 72 k-points, bands at 11 k-points): 45 s on 16 vCPUs (AMD EPYC).", "HSE06 single point (12 atoms, 72 k-points): 25 s on 16 vCPUs (AMD EPYC).", "r²SCAN+SOC single point with band energies (12 atoms, 120 k-points, with a search for the band edges over many further k-points): 38 s on 16 vCPUs (AMD EPYC).", "HSE06+SOC single point with band energies (12 atoms, 72 k-points, bands at 3 k-points): 4.5 min on 32 vCPUs (AMD EPYC).", "Together these used 2.9 vCPU-hours."]}}